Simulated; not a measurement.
{"step": "SiH3Cl* → SiH2Cl* + H*", "covered_by": "Si*, 21 in the cell, or 13.7 a nm²", "face": "NbSi₂(10-12)", "about": "Part of a network of reactions for the thermal atomic layer deposition of NbSi2 on itself. The slab was cut from the crystal at rev-vdW-DF2's lattice (a = 4.810, c = 6.607 Å), and is 7.6 Å thick, with its lowest 52% of atoms held and Si outermost. In rev-vdW-DF2 it had the lowest surface energy, by only 1 to 3%, of 24 endings of 6 low-index faces that aren't polar, each in its smallest cell, at chemical potentials midway between those of the film's equilibria with its two neighbouring solids. In rev-vdW-DF2's tests of this slab with Cl, CO and an adatom, a finer k-mesh than the energies' moved an energy of adsorption by up to 0.006 eV (0.5%), a wider cell (where the site was the same) by 0.01 eV (1.0%), and more held layers by 0.03 eV (2.5%), where the percentages are of those energies' mean size.", "method": "Plane-wave PAW DFT in our DFT code. rev-vdW-DF2 made the structures and vibrations, from starts that learned potentials proposed, and r²SCAN+rVV10, optB88-vdW and RPBE are single points on those structures. optB88-vdW is close kin to rev-vdW-DF2, so their agreement shows little. RPBE has no dispersion, so it binds large fragments too weakly, to the slab and to each other. A star marks what is adsorbed. Energies are electronic, with no zero-point energy unless they say so. PET-MAD ran with D3 dispersion. The slab is Nb27Si60, with its lowest 45 atoms held, in a cell of 1.53 nm² by 27.5 Å, with a dipole correction. Its k-mesh is 2×2 shifted for structures and 3×3 shifted for energies, which are extrapolated from a Gaussian smearing of 0.2 eV. Each energy had a search for lower electronic states. rev-vdW-DF2's also tested for a magnet, and the other methods have spin only where it found one. In a bond or a structure the slab's atoms are marked (s) and the layer's (l), and z is from the slab's highest atom under the layer alone. Atoms count as bonded within 1.22 times the sum of their covalent radii plus 0.1 Å, and hollows of different stacking aren't told apart. Wavenumbers are with the slab held still, so by the reduced mass the stretch of a bond to one of its atoms is too low, by up to about half where that atom is much the lighter. The layer is held still too, so the stretch of a heavy atom's bond to one of its light atoms can be several times too low. The layer serves as the surface. Its atoms stay near their places in the lowest arrangement found in which all touch the slab, and none of the slab's moves by over about 1.8 Å. Each energy is taken against that layer alone. Whatever the equation names is added to the whole layer. Whether such a layer would form, or last at a process's temperature, isn't tested here. Each reactant and product is at its lowest found, in a cell of its own with the whole layer. But SiH3Cl* was sought by landing the free molecule, so a lower form may lie behind a barrier. A path may pass through such a form, and the values still count from the given one.", "the_layer_alone_in_rev-vdW-DF2": {"copies_by_their_bonds": {"Si to 1 Nb and 1 Si": 9, "Si to 1 Si": 4, "Si to 2 Nb and 2 Si": 2, "Si to 1 Nb and 3 Si": 2, "Si to 1 Nb and 2 Si": 2, "Si to 2 Nb and 1 Si": 1, "Si to 2 Si": 1}, "contacts_of_bonding_length_between_copies": {"Si–Si": 29}}, "search": "The learned potential PET-MAD began 18 scans and 40 guesses with the bonds half made, and refined the lowest. DFT tried 3 of its lowest paths, and a lower one may exist. Moves between sites are taken to be faster than the step.", "known_errors": ["Against 15 barriers of small molecules on Ru, Rh, Ir and NiAl, derived from measurements (three are those of functionals that match molecular beams, one of them RPBE), the mean absolute error was 0.41 eV (46% of the mean size) in rev-vdW-DF2, 0.50 (55%) in r²SCAN+rVV10, 0.35 (39%) in optB88-vdW and 0.16 (18%) in RPBE. On average rev-vdW-DF2 put the 7 from the gas 0.56 eV (77%) too low, the 5 splittings on the surface 0.29 eV (31%) too low and the 3 recombinations 0.28 eV (22%) too high. In rev-vdW-DF2, 29 differences between them of over 0.2 eV (0.87 on average) were 58% off, and 86% had the right sign. So rev-vdW-DF2 missed our pass mark (0.2 eV and 25%, with differences under 50% off and 85% right in sign). RPBE met it. Trends between faces are barely tested. No measured case had a halogen, a precursor or a large ligand, or was on Mo or a silicide.", "That check is of clean faces. Among spectators only two values were checked, water's binding among O on Ru and CO's barrier to burning among O on Rh (with 0.44 of a layer, against the measured 0.5), and the mean absolute error was 0.18 eV (20% of the mean size) in rev-vdW-DF2, 0.33 (37%) in r²SCAN+rVV10, 0.18 (21%) in optB88-vdW and 0.27 (30%) in RPBE. These are too few for a pass.", "A lower arrangement may exist. A fragment that is no step's reactant has seldom had such a start.", "Of 161 random states and tops on covered faces, a search twice as long from another seed found one lower by over 0.1 eV for 29 (18%), by 1.12 eV at most, and only a higher one for 25. It found one for 1 of the 2 that had none.", "In 14 random cases with no spin in the narrower cells, VASP's r²SCAN+rVV10 gave the saddles' heights over their two ends within 0.008 eV of this program's on average (1.0% of their mean size), and 0.04 eV at worst."], "outcome": "The top is a saddle that was converged on DFT's forces, with a negative curvature along its mode. DFT relaxations from its two sides gave the structures before and after it. Those could stop at 0.05 eV/Å, so either may be a shelf and no true minimum.", "top_above_the_reactants_eV": {"covered": {"rev-vdW-DF2": 0.5, "r²SCAN+rVV10": 0.49, "optB88-vdW": 0.66, "RPBE": 0.62, "range": "0.17 eV, 30% of their mean size (0.17 eV without RPBE)"}, "clean": {"rev-vdW-DF2": 0.02, "r²SCAN+rVV10": 0.03, "optB88-vdW": 0.03, "RPBE": 0.02}}, "top_above_the_free_molecule_eV": {"covered": {"rev-vdW-DF2": 0.11, "r²SCAN+rVV10": 0.1, "optB88-vdW": 0.19, "RPBE": 0.81, "range": "0.71 eV, 235% of their mean size (0.09 eV without RPBE)", "signs": "agree"}, "clean": {"rev-vdW-DF2": -0.98, "r²SCAN+rVV10": -1.01, "optB88-vdW": -0.81, "RPBE": -0.19}}, "top_above_the_products_eV": {"covered": {"rev-vdW-DF2": 1.34, "r²SCAN+rVV10": 1.58, "optB88-vdW": 1.62, "RPBE": 1.62, "range": "0.28 eV, 18% of their mean size (0.28 eV without RPBE)"}, "clean": {"rev-vdW-DF2": 0.5, "r²SCAN+rVV10": 0.59, "optB88-vdW": 0.43, "RPBE": 0.47}}, "reaction_energy_eV": {"covered": {"rev-vdW-DF2": -0.84, "r²SCAN+rVV10": -1.09, "optB88-vdW": -0.95, "RPBE": -1.0, "range": "0.25 eV, 26% of their mean size (0.25 eV without RPBE)", "signs": "agree"}, "clean": {"rev-vdW-DF2": -0.48, "r²SCAN+rVV10": -0.57, "optB88-vdW": -0.39, "RPBE": -0.44}}, "rise_of_the_top_from_the_clean_face_eV": {"rev-vdW-DF2": 1.09, "r²SCAN+rVV10": 1.11, "optB88-vdW": 1.0, "RPBE": 1.01, "range": "0.11 eV, 10% of their mean size (0.11 eV without RPBE)", "signs": "agree"}, "rates": {"about": "By transition-state theory, at kT/h over the highest in free energy of the top and the two sides, with no tunnelling, diffusion or count of equivalent paths. Where two fragments meet, a constant is per site, and is to be multiplied by both coverages. The adsorbate's atoms vibrate harmonically on a rigid slab, with imaginary modes and those under 50 cm⁻¹ raised to that, which understates the entropy of what is loosely bound. They leave out the layer's own vibrations and the entropy of its arrangements.", "°C": [200, 300, 400], "forward": {"rev-vdW-DF2_zero_point_change_to_the_top_eV": -0.07, "rev-vdW-DF2_prefactor_over_the_top_at_300_°C_per_s": "2.0e+11", "log10_rate_constant_per_s": {"rev-vdW-DF2": [6.7, 7.5, 8.0], "r²SCAN+rVV10": [6.8, 7.6, 8.1], "optB88-vdW": [4.9, 6.0, 6.8], "RPBE": [5.4, 6.4, 7.1], "range": [1.9, 1.6, 1.3], "range_without_RPBE": [1.9, 1.6, 1.3]}}, "backward": {"rev-vdW-DF2_zero_point_change_to_the_top_eV": -0.05, "rev-vdW-DF2_prefactor_over_the_top_at_300_°C_per_s": "3.0e+12", "log10_rate_constant_per_s": {"rev-vdW-DF2": [-1.2, 1.2, 2.9], "r²SCAN+rVV10": [-3.8, -0.9, 1.1], "optB88-vdW": [-4.2, -1.2, 0.8], "RPBE": [-4.2, -1.3, 0.8], "range": [3.0, 2.5, 2.1], "range_without_RPBE": [3.0, 2.4, 2.1]}}, "from_the_gas": {"about": "Of an ideal gas that is trapped at every collision, and then either leaves or takes this step, on 15 sites a nm².", "collisions_per_site_and_s_at_10_Pa": [9900.0, 9000.0, 8300.0], "log10_chance_per_collision": {"rev-vdW-DF2": [-4.6, -4.3, -4.1], "r²SCAN+rVV10": [-4.5, -4.3, -4.0], "optB88-vdW": [-5.4, -5.0, -4.7], "RPBE": [-12.1, -10.5, -9.4], "range": [7.6, 6.2, 5.4], "range_without_RPBE": [0.9, 0.7, 0.7]}}}, "in_rev-vdW-DF2": {"apart": {"SiH3Cl*": "no bond to the slab", "H*": "H to 1 Si", "SiH2Cl*": "Si to 1 Si"}, "along_the_path": {"before": {"eV_against_the_top_on_the_structures_mesh": -0.44, "parting_Si1–H3_Å": 1.49, "bonded": "no bond to the slab"}, "top": {"eV_against_the_top_on_the_structures_mesh": 0.0, "parting_Si1–H3_Å": 1.65, "bonded": "Si to 1 Si; H to 1 Si"}, "after": {"eV_against_the_top_on_the_structures_mesh": -0.56, "parting_Si1–H3_Å": 2.45, "bonded": "Si to 1 Si; H to 1 Si"}}, "at_the_top": {"bonds_to_the_slab_Å": {"Si1–Si(l)": [2.79], "H3–Si(l)": [1.71]}, "own_bonds_Å": {"Si1–H2": 1.49, "Si1–H3": 1.65, "Si1–H4": 1.5, "Si1–Cl5": 2.11}, "bader_charge_e": -0.3, "bader_charges_e": {"Si1": 2.33, "H2": -0.64, "H3": -0.62, "H4": -0.63, "Cl5": -0.74}, "work_function_eV": {"the_layer_alone": 4.68, "with_it": 4.9}, "wavenumbers_cm-1": "104i 35 56 100 174 316 428 563 713 783 811 885 1301 2047 2154", "structure_Å": "Si1 0.00 0.00 3.19; H2 -1.33 -0.54 3.59; H3 0.67 -1.14 2.20; H4 0.11 1.49 3.33; Cl5 1.37 -0.61 4.68; Si(l) -0.53 0.53 0.50; Si(l) 0.45 -2.28 0.94"}}, "notes": ["SiH3Cl* is bound differently on the clean face (Si to 2 Nb and 1 Si; H to 1 Nb (×2)), so the two faces' values are of unlike states.", "SiH3Cl* is taken as it lands from the gas, with no full bond from its Si to the slab. A form with one may be much lower, and may be the one in which it lands on another face.", "The two faces' tops are bound in unlike ways, so their difference includes a change of path.", "In RPBE the reactant lies above the free molecule at this structure, so barriers and rates from that state mean little there."], "doubts": ["Some of these results are doubtful; see the notes after them."], "notes_on_the_results": {"doubts": ["In rev-vdW-DF2 1 of 4 starts of SiH3Cl* on the clean face didn't stay as they were. The lowest of those became SiH2Cl* + H*, 0.10 eV above the given state, which may be short-lived.", "SiH2Cl* moves an atom of the slab or the layer by 1.19 Å, so it doesn't simply lie on the face as that was cut."]}, "run_times": ["a search for a fragment's layers with the learned potential PET-MAD (120 atoms): 4,608 s on 16 vCPUs (AMD EPYC).", "anneals by molecular dynamics, and relaxations with a learned potential, and not DFT (108 atoms): 109 s on one shared H100.", "relaxations with a learned potential, and not DFT (108 atoms): 1 s on one shared H100.", "rev-vdW-DF2 relaxation of a slab in our DFT code, 5 runs (108 atoms): 69 to 289 s each on 16 vCPUs (AMD EPYC, Intel Xeon).", "rev-vdW-DF2 single point on a slab in our DFT code, with a search for lower electronic states, 4 runs (108 to 113 atoms): 25 to 286 s each on 16 vCPUs (AMD EPYC).", "a search for a fragment's poses with the learned potential PET-MAD (113 atoms): 303 s on 16 vCPUs (AMD EPYC).", "a search for a step's saddles with the learned potential PET-MAD (113 atoms): 1,747 s on 16 vCPUs (AMD EPYC).", "rev-vdW-DF2 search for a saddle and its ends in our DFT code, with the learned potential PET-MAD choosing the steps (113 atoms): 953 s on 16 vCPUs (AMD EPYC).", "r²SCAN+rVV10 single point on a slab in our DFT code, with a search for lower electronic states, 2 runs (108 to 113 atoms): 259 to 526 s each on 16 vCPUs (Intel Xeon).", "optB88-vdW single point on a slab in our DFT code, with a search for lower electronic states, 2 runs (108 to 113 atoms): 59 to 140 s each on 16 vCPUs (AMD EPYC, Intel Xeon).", "RPBE single point on a slab in our DFT code, with a search for lower electronic states, 2 runs (108 to 113 atoms): 109 to 134 s each on 16 vCPUs (Intel Xeon).", "rev-vdW-DF2 force constants of an adsorbate by finite differences in our DFT code (113 atoms): 794 s on 16 vCPUs (Intel Xeon)."]}